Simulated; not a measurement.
{"formula": "Li6CuCl8", "space_group": "I4/mmm", "property": "orbital make-up of the electronic states", "method": {"name": "r²SCAN+U (U = 3 eV on Cu), with Löwdin's projections of the states", "program": "our DFT code", "known_error": "In our tests on eleven compounds of Cr to Ni, VASP's U, which acts on other orbitals than our DFT code's, gave the d states 1 to 9 points more of the valence edge, in one made the lowest empty state another band's, and moved the d states' centre up by up to 0.4 eV and the anion's p down by up to 0.6 in the five where those were compared, while another choice of orbitals often changes a share by 10 to 60% of itself."}, "notes": ["Our DFT code projects the states on free atoms' orbitals, made orthogonal by Löwdin's method, and our own script averages over energy, so counts and shares are approximate.", "A shell's centre is the mean energy of the middle 80% of its filled states, over all its element's atoms, and its marks are the means around their 10% and 90% points. Its count includes its share of the bonds, so a formally empty shell has one too.", "Energies are from the valence-band top, and states are counted down to −12 eV, or −17 for Cl 3p. A shell may have gaps between its marks, so its centre is a mean and needn't be a level. Weight in a distant band can pull a mark far out, and the centre too.", "The U lowers the filled states of the shell that it acts on and raises the empty ones, so these figures depend on its size.", "The shares of the highest filled and the lowest empty state are means over any states that are degenerate with them. Those within 0.3 eV can differ, since a flatter band nearby can outweigh that state.", "The rest of the states lies in shells that aren't named, such as most elements' outer s, or in no orbital, as between the atoms. Most metals' empty p shells aren't projected on, so their neighbours' counts and shares take in part of that weight.", "The remaining notes are on the crystal's structure and ground state.", "In our tests on five chlorides and bromides, the gap in r²SCAN with a U was up to 1.5 eV too narrow.", "r²SCAN+U can choose the wrong magnetic order, or give one to a crystal that really has none.", "With a U, an order of the d orbitals can distort a crystal far more than it really does."], "caution": "The crystal's structure or ground state is in some doubt; see the notes after the results.", "values": {"filled_shells": {"Cu 3d": {"electrons_per_atom": 9.3, "centre_eV": -3.5, "lower_mark_eV": -4.9, "upper_mark_eV": -1.7}, "Cl 3p": {"electrons_per_atom": 5.7, "centre_eV": -1.99, "lower_mark_eV": -3.6, "upper_mark_eV": -0.8}}, "shares_within_0.3_eV_of_the_valence_band_top_percent": {"Cl 3p": 80, "Cu 3d": 19, "the rest": 1}, "shares_within_0.3_eV_of_the_conduction_band_bottom_percent": {"Cu 3d": 56, "Cl 3p": 41, "the rest": 2}, "shares_of_the_highest_filled_state_percent": {"Cl 3p": 79, "Cu 3d": 20, "the rest": 1}, "shares_of_the_lowest_empty_state_percent": {"Cu 3d": 57, "Cl 3p": 41, "the rest": 2}}, "structure": {"cell": {"a": 7.135, "c": 10.483}, "sites": [["Li", "4c", 0, 0.5, 0], ["Li", "8f", 0.25, 0.25, 0.25], ["Cu", "2a", 0, 0, 0], ["Cl", "4d", 0, 0.5, 0.25], ["Cl", "4e", 0, 0, 0.2574], ["Cl", "8h", 0.2315, 0.2315, 0]], "relaxed_in": "r²SCAN+U (U = 3 eV on Cu)", "starting_structure": "a calculated one from the Alexandria database"}, "ground_state": {"method": "r²SCAN+U", "program": "our DFT code", "energy_above_hull_meV_per_atom": 10, "magnetic_order": "antiferromagnetic"}, "notes_on_the_results": {"notes": ["The remaining notes are on the crystal's structure and ground state.", "The crystal's relaxation began in space group Fm-3m with 15 atoms in the primitive cell, and didn't keep that symmetry.", "The electrons with a U may settle in several states, and this is the lowest that a search found in this cell."]}, "run_times": {"this_property": ["Our DFT code, r²SCAN+U single point with density of states (30 atoms, 48 k-points, 384-point k-mesh for the density of states, spin-polarised): 2.1 min on 16 vCPUs (Intel Xeon)."]}}